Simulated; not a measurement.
{"formula": "Y3Ir", "space_group": "Cmcm", "property": "plasma frequency and Fermi velocity", "method": {"name": "r²SCAN", "program": "The DFT code and BoltzTraP2 26.3.1", "known_error": "In our tests on 28 metals, its plasma frequencies missed the measured ones by 13% in the median and were mostly too high, most of all in the magnets Fe and FeSn, at 1.7 and 2.6 times the measured."}, "notes": ["BoltzTraP2 interpolated the bands from 452 irreducible k-points. The sums over the Fermi surface are at 300 K, without spin–orbit coupling. The plasma frequency is Drude's, unscreened. All electrons are taken to have one mean free path λ, which isn't calculated. Correlations that make electrons heavier are left out.", "These are the figures of the magnetic order that is given, and can change much with that order."], "caution": "The crystal's structure or ground state is in some doubt; see the notes after the results.", "structure": {"cell": {"a": 3.86, "b": 12.34, "c": 9.174}, "sites": [["Y", "4c", 0, 0.0764, 0.25], ["Y", "8f", 0, 0.3564, 0.0678], ["Ir", "4c", 0, 0.7446, 0.25]], "relaxed_in": "r²SCAN", "starting_structure": "a calculated one from the Alexandria database"}, "values": {"plasma_frequency_eV": 2.37, "rms_fermi_velocity_1e5_m_per_s": 2.57, "resistivity_times_mean_free_path_1e-16_ohm_m2": 24.4, "lowest_plasma_frequency_eV": 2.22, "highest_plasma_frequency_eV": 2.54, "resistivity_times_mean_free_path_along_best_axis_1e-16_ohm_m2": 21.1, "resistivity_times_mean_free_path_along_worst_axis_1e-16_ohm_m2": 26.8, "spin_polarisation_of_current_percent": 1}, "ground_state": {"method": "r²SCAN", "program": "dft", "energy_above_hull_meV_per_atom": 38, "magnetic_order": "ferromagnetic", "kind_of_order_is_decided_in_this_method": false}, "notes_on_the_results": {"notes": ["The plasma frequency is 2.54 eV along c, 2.34 along a and 2.22 along b, with a root mean square of 2.37.", "The resistivity times λ is 21.1 × 10⁻¹⁶ Ω m² along c, 25.9 along a and 26.8 along b, with a harmonic mean of 24.4.", "The mean plasma frequency is 1.69 eV for the majority spin and 1.66 eV for the minority spin, which add in squares. In these sums the two spins have 0.48 and 0.41 states per eV and atom, with root-mean-square velocities of 2.49 and 2.67 × 10⁵ m/s. With one relaxation time, the current's spin polarisation is 1%, in favour of the majority spin.", "The remaining notes are on the crystal's structure and ground state.", "Another structure of this formula, one from the Materials Project in space group Pnma, lies 36 meV per atom below the crystal.", "The magnetic order is undecided, since the lowest states are too close to rank with confidence. DFT often gives a metal weak moments that the real one lacks, so this one's may not be real."]}, "run_times": {"this_property": ["r²SCAN single point with band energies, 5 runs (8 atoms, 432 k-points, spin-polarised): from 25 s to 85 s (both of those: bands at 320 k-points) on 16 vCPUs, summing to 3.7 min.", "BoltzTraP2, band interpolation and Boltzmann transport, 3 runs (8 atoms): from 5 s (15 bands, 81 irreducible k-points) to 6 s (17 bands, 452 irreducible k-points) on 4 vCPUs (AMD EPYC), summing to 16 s.", "Together these used 60 vCPU-minutes."]}}